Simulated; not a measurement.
{"series": "On CoCl₂(10-14), one Co atom takes one Me₂amd after another", "what_changes": "their number", "about": "These values are gathered from the members' own records, and the series may have further members that aren't given here. A pair of members is compared in the methods that have both. The methods disagree on it if two put it in opposite orders, each by more than any stated margin, and it's otherwise too close to tell if one is within that margin. Signs are counted likewise. A percentage is null where the mean size is within the margin. Agreement between methods doesn't show that they're right.", "quantities": [{"quantity": "the energy to take up the last ligand from its acid, in eV", "methods_and_checks": ["A model of a step in thermal atomic layer etching. Materials and reagents are varied systematically, so this pair needn't be a known or workable etch. Each value is the energy of its equation's right side less the left, so a large positive one is a very unfavourable step. What isn't in square brackets is a gas. Each gas is the one written molecule, though some would condense or form dimers, as those of Al and Ga do strongly. Plane-wave PAW DFT, with no zero-point terms. Learned potentials proposed the structures, r²SCAN+rVV10 converged them, and any other method is a single point on those. RPBE has no dispersion term, so can put a state that dispersion binds, as it does a large adsorbed molecule, far too high. This sort missed our check against the temperatures at which chlorosilanes and TiCl₄ begin to etch fluoride powders, which tests only an order. Over 17 cases, the energy of an atom's whole removal from one flat face in r²SCAN+rVV10 put 28 of 38 like pairs (74%) in the measured order, where the mark was 75% and chance gives 50%. Those cases rest on seven slabs, and no other ligand or sort of surface was tested. With two or more ligands on the atom, one search alone can miss a far lower form. "], "members": [{"member": "1", "note": "[surface] + H(Me₂amd) → [Co with 1 Me₂amd] + HCl. In r²SCAN+rVV10 another spin of the surface lies within 0.3 eV, which the other methods didn't calculate and may prefer. Me₂amd is N,N'-dimethylacetamidinate. HSE06-D3(BJ) and rev-vdW-DF2 are less sure here.", "r²SCAN+rVV10": 0.17, "HSE06-D3(BJ)": 0.27, "rev-vdW-DF2": 0.12, "RPBE": 0.75}, {"member": "2", "note": "[Co with 1 Me₂amd] + H(Me₂amd) → [Co with 2 Me₂amd] + HCl. In r²SCAN+rVV10 another spin of the surface lies within 0.3 eV, which the other methods didn't calculate and may prefer. Me₂amd is N,N'-dimethylacetamidinate. HSE06-D3(BJ), RPBE and rev-vdW-DF2 are less sure here.", "r²SCAN+rVV10": 0.41, "HSE06-D3(BJ)": 0.54, "rev-vdW-DF2": 0.35, "RPBE": 1.3}], "agreement": {"margin": 0.03, "all methods but RPBE": {"on_each_member's_sign": {"agree": 2, "disagree": 0}, "on_each_pair's_order": {"agree": 1, "disagree": 0}}, "all methods": {"on_each_member's_sign": {"agree": 2, "disagree": 0}, "on_each_pair's_order": {"agree": 1, "disagree": 0}}, "HSE06-D3(BJ) against r²SCAN+rVV10": {"on_each_member's_sign": {"agree": 2, "disagree": 0}, "on_each_pair's_order": {"agree": 1, "disagree": 0}, "mean_difference": 0.115, "mean_absolute_difference_as_percent_of_the_mean_size": 39.7, "mean_absolute_difference_in_changes_between_members_as_percent_of_their_mean_size": 12.5}, "rev-vdW-DF2 against r²SCAN+rVV10": {"on_each_member's_sign": {"agree": 2, "disagree": 0}, "on_each_pair's_order": {"agree": 1, "disagree": 0}, "mean_difference": -0.055, "mean_absolute_difference_as_percent_of_the_mean_size": 19.0, "mean_absolute_difference_in_changes_between_members_as_percent_of_their_mean_size": 4.2}, "RPBE against r²SCAN+rVV10": {"on_each_member's_sign": {"agree": 2, "disagree": 0}, "on_each_pair's_order": {"agree": 1, "disagree": 0}, "mean_difference": 0.735, "mean_absolute_difference_as_percent_of_the_mean_size": 253.4, "mean_absolute_difference_in_changes_between_members_as_percent_of_their_mean_size": 129.2}}}, {"quantity": "the energy for the atom to leave with its ligands, in eV", "methods_and_checks": ["A model of a step in thermal atomic layer etching. Materials and reagents are varied systematically, so this pair needn't be a known or workable etch. Each value is the energy of its equation's right side less the left, so a large positive one is a very unfavourable step. What isn't in square brackets is a gas. Each gas is the one written molecule, though some would condense or form dimers, as those of Al and Ga do strongly. Plane-wave PAW DFT, with no zero-point terms. Learned potentials proposed the structures, r²SCAN+rVV10 converged them, and any other method is a single point on those. RPBE has no dispersion term, so can put a state that dispersion binds, as it does a large adsorbed molecule, far too high. This sort missed our check against the temperatures at which chlorosilanes and TiCl₄ begin to etch fluoride powders, which tests only an order. Over 17 cases, the energy of an atom's whole removal from one flat face in r²SCAN+rVV10 put 28 of 38 like pairs (74%) in the measured order, where the mark was 75% and chance gives 50%. Those cases rest on seven slabs, and no other ligand or sort of surface was tested. With two or more ligands on the atom, one search alone can miss a far lower form. "], "members": [{"member": "1", "note": "[Co with 1 Me₂amd] → [vacancy] + CoCl(Me₂amd). In r²SCAN+rVV10 another spin of the surface lies within 0.3 eV, which the other methods didn't calculate and may prefer. HSE06-D3(BJ) and rev-vdW-DF2 are less sure here.", "r²SCAN+rVV10": 2.76, "HSE06-D3(BJ)": 2.87, "rev-vdW-DF2": 2.08, "RPBE": 0.36}, {"member": "2", "note": "[Co with 2 Me₂amd] → [vacancy] + Co(Me₂amd)₂. In r²SCAN+rVV10 another spin of the surface lies within 0.3 eV, which the other methods didn't calculate and may prefer. In r²SCAN+rVV10 another spin of Co(Me₂amd)₂ lies within 0.3 eV, which the other methods didn't calculate and may prefer. The Co ion's spin changes, on which methods differ much. HSE06-D3(BJ), RPBE and rev-vdW-DF2 are less sure here.", "r²SCAN+rVV10": 2.88, "HSE06-D3(BJ)": 3.17, "rev-vdW-DF2": 1.73, "RPBE": -0.49}], "agreement": {"margin": 0.03, "all methods but RPBE": {"on_each_member's_sign": {"agree": 2, "disagree": 0}, "on_each_pair's_order": {"agree": 0, "disagree": 1}}, "all methods": {"on_each_member's_sign": {"agree": 1, "disagree": 1}, "on_each_pair's_order": {"agree": 0, "disagree": 1}}, "HSE06-D3(BJ) against r²SCAN+rVV10": {"on_each_member's_sign": {"agree": 2, "disagree": 0}, "on_each_pair's_order": {"agree": 1, "disagree": 0}, "mean_difference": 0.2, "mean_absolute_difference_as_percent_of_the_mean_size": 7.1, "mean_absolute_difference_in_changes_between_members_as_percent_of_their_mean_size": 150.0}, "rev-vdW-DF2 against r²SCAN+rVV10": {"on_each_member's_sign": {"agree": 2, "disagree": 0}, "on_each_pair's_order": {"agree": 0, "disagree": 1}, "mean_difference": -0.915, "mean_absolute_difference_as_percent_of_the_mean_size": 32.4, "mean_absolute_difference_in_changes_between_members_as_percent_of_their_mean_size": 391.7}, "RPBE against r²SCAN+rVV10": {"on_each_member's_sign": {"agree": 1, "disagree": 1}, "on_each_pair's_order": {"agree": 0, "disagree": 1}, "mean_difference": -2.88, "mean_absolute_difference_as_percent_of_the_mean_size": 102.3, "mean_absolute_difference_in_changes_between_members_as_percent_of_their_mean_size": 808.3}}}, {"quantity": "the energy of the whole removal from this site, in eV", "methods_and_checks": ["A model of a step in thermal atomic layer etching. Materials and reagents are varied systematically, so this pair needn't be a known or workable etch. Each value is the energy of its equation's right side less the left, so a large positive one is a very unfavourable step. What isn't in square brackets is a gas. Each gas is the one written molecule, though some would condense or form dimers, as those of Al and Ga do strongly. Plane-wave PAW DFT, with no zero-point terms. Learned potentials proposed the structures, r²SCAN+rVV10 converged them, and any other method is a single point on those. RPBE has no dispersion term, so can put a state that dispersion binds, as it does a large adsorbed molecule, far too high. This sort missed our check against the temperatures at which chlorosilanes and TiCl₄ begin to etch fluoride powders, which tests only an order. Over 17 cases, the energy of an atom's whole removal from one flat face in r²SCAN+rVV10 put 28 of 38 like pairs (74%) in the measured order, where the mark was 75% and chance gives 50%. Those cases rest on seven slabs, and no other ligand or sort of surface was tested. With two or more ligands on the atom, one search alone can miss a far lower form. "], "members": [{"member": "1", "note": "[surface] + H(Me₂amd) → [vacancy] + CoCl(Me₂amd) + HCl. HSE06-D3(BJ) and rev-vdW-DF2 are less sure here.", "r²SCAN+rVV10": 2.94, "HSE06-D3(BJ)": 3.14, "rev-vdW-DF2": 2.2, "RPBE": 1.11, "ωB97M-V": 3.23}, {"member": "2", "note": "[surface] + 2 H(Me₂amd) → [vacancy] + Co(Me₂amd)₂ + 2 HCl. In r²SCAN+rVV10 another spin of Co(Me₂amd)₂ lies within 0.3 eV, which the other methods didn't calculate and may prefer. The Co ion's spin changes, on which methods differ much. HSE06-D3(BJ), RPBE and rev-vdW-DF2 are less sure here.", "r²SCAN+rVV10": 3.46, "HSE06-D3(BJ)": 3.98, "rev-vdW-DF2": 2.2, "RPBE": 1.56, "ωB97M-V": 4.07}], "agreement": {"margin": 0.03, "all methods but RPBE": {"on_each_member's_sign": {"agree": 2, "disagree": 0}, "on_each_pair's_order": {"agree": 0, "disagree": 0, "too_close_to_tell": 1}}, "all methods": {"on_each_member's_sign": {"agree": 2, "disagree": 0}, "on_each_pair's_order": {"agree": 0, "disagree": 0, "too_close_to_tell": 1}}, "HSE06-D3(BJ) against r²SCAN+rVV10": {"on_each_member's_sign": {"agree": 2, "disagree": 0}, "on_each_pair's_order": {"agree": 1, "disagree": 0}, "mean_difference": 0.36, "mean_absolute_difference_as_percent_of_the_mean_size": 11.3, "mean_absolute_difference_in_changes_between_members_as_percent_of_their_mean_size": 61.5}, "rev-vdW-DF2 against r²SCAN+rVV10": {"on_each_member's_sign": {"agree": 2, "disagree": 0}, "on_each_pair's_order": {"agree": 0, "disagree": 0, "too_close_to_tell": 1}, "mean_difference": -1.0, "mean_absolute_difference_as_percent_of_the_mean_size": 31.2, "mean_absolute_difference_in_changes_between_members_as_percent_of_their_mean_size": 100.0}, "ωB97M-V against r²SCAN+rVV10": {"on_each_member's_sign": {"agree": 2, "disagree": 0}, "on_each_pair's_order": {"agree": 1, "disagree": 0}, "mean_difference": 0.45, "mean_absolute_difference_as_percent_of_the_mean_size": 14.1, "mean_absolute_difference_in_changes_between_members_as_percent_of_their_mean_size": 61.5}, "RPBE against r²SCAN+rVV10": {"on_each_member's_sign": {"agree": 2, "disagree": 0}, "on_each_pair's_order": {"agree": 1, "disagree": 0}, "mean_difference": -1.86, "mean_absolute_difference_as_percent_of_the_mean_size": 58.3, "mean_absolute_difference_in_changes_between_members_as_percent_of_their_mean_size": 13.5}}}, {"quantity": "the energy of the whole removal from the bulk crystal, in eV", "methods_and_checks": ["A model of a step in thermal atomic layer etching. Materials and reagents are varied systematically, so this pair needn't be a known or workable etch. Each value is the energy of its equation's right side less the left, so a large positive one is a very unfavourable step. What isn't in square brackets is a gas. Each gas is the one written molecule, though some would condense or form dimers, as those of Al and Ga do strongly. Plane-wave PAW DFT, with no zero-point terms. Learned potentials proposed the structures, r²SCAN+rVV10 converged them, and any other method is a single point on those. RPBE has no dispersion term, so can put a state that dispersion binds, as it does a large adsorbed molecule, far too high. This sort missed our check against the temperatures at which chlorosilanes and TiCl₄ begin to etch fluoride powders, which tests only an order. Over 17 cases, the energy of an atom's whole removal from one flat face in r²SCAN+rVV10 put 28 of 38 like pairs (74%) in the measured order, where the mark was 75% and chance gives 50%. Those cases rest on seven slabs, and no other ligand or sort of surface was tested. With two or more ligands on the atom, one search alone can miss a far lower form. "], "members": [{"member": "1", "note": "[Co's share of the crystal] + H(Me₂amd) → CoCl(Me₂amd) + HCl.", "r²SCAN+rVV10": 2.39, "HSE06-D3(BJ)": 2.47, "rev-vdW-DF2": 1.96, "RPBE": 1.0, "ωB97M-V": 2.5}, {"member": "2", "note": "[Co's share of the crystal] + 2 H(Me₂amd) → Co(Me₂amd)₂ + 2 HCl. In r²SCAN+rVV10 another spin of Co(Me₂amd)₂ lies within 0.3 eV, which the other methods didn't calculate and may prefer. The Co ion's spin changes, on which methods differ much.", "r²SCAN+rVV10": 2.92, "HSE06-D3(BJ)": 3.3, "rev-vdW-DF2": 1.96, "RPBE": 1.45, "ωB97M-V": 3.34}], "agreement": {"margin": 0.03, "all methods but RPBE": {"on_each_member's_sign": {"agree": 2, "disagree": 0}, "on_each_pair's_order": {"agree": 0, "disagree": 0, "too_close_to_tell": 1}}, "all methods": {"on_each_member's_sign": {"agree": 2, "disagree": 0}, "on_each_pair's_order": {"agree": 0, "disagree": 0, "too_close_to_tell": 1}}, "HSE06-D3(BJ) against r²SCAN+rVV10": {"on_each_member's_sign": {"agree": 2, "disagree": 0}, "on_each_pair's_order": {"agree": 1, "disagree": 0}, "mean_difference": 0.23, "mean_absolute_difference_as_percent_of_the_mean_size": 8.7, "mean_absolute_difference_in_changes_between_members_as_percent_of_their_mean_size": 56.6}, "rev-vdW-DF2 against r²SCAN+rVV10": {"on_each_member's_sign": {"agree": 2, "disagree": 0}, "on_each_pair's_order": {"agree": 0, "disagree": 0, "too_close_to_tell": 1}, "mean_difference": -0.695, "mean_absolute_difference_as_percent_of_the_mean_size": 26.2, "mean_absolute_difference_in_changes_between_members_as_percent_of_their_mean_size": 100.0}, "ωB97M-V against r²SCAN+rVV10": {"on_each_member's_sign": {"agree": 2, "disagree": 0}, "on_each_pair's_order": {"agree": 1, "disagree": 0}, "mean_difference": 0.265, "mean_absolute_difference_as_percent_of_the_mean_size": 10.0, "mean_absolute_difference_in_changes_between_members_as_percent_of_their_mean_size": 58.5}, "RPBE against r²SCAN+rVV10": {"on_each_member's_sign": {"agree": 2, "disagree": 0}, "on_each_pair's_order": {"agree": 1, "disagree": 0}, "mean_difference": -1.43, "mean_absolute_difference_as_percent_of_the_mean_size": 53.9, "mean_absolute_difference_in_changes_between_members_as_percent_of_their_mean_size": 15.1}}}]}